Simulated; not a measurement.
{"formula": "Sr6Mn5O15", "space_group": "R32", "property": "magnetic ground state among collinear orders", "method": {"name": "r²SCAN+U (U = 1.7 eV on Mn)", "program": "dft", "known_error": "On oxides and halides with a U in our tests, it told rightly whether a magnet has a net moment or is an antiferromagnet in 158 of 184, missed measured ordered moments by 0.3 μB on average, and gave an order to 10 of 11 that really have none. Its competing phases and elements may have used one too. Put on one zero, their energies agreed within 0.13 meV per atom in nine of ten, but about one magnetic run in fifty ended in another state."}, "notes": ["The moments are spins alone, and a site's is that within a sphere whose radius is about 0.4 of its atom's shortest bond.", "A label such as Mn1 counts that element's sites, in the structure's order.", "In our tests on oxides, the gap in r²SCAN with a U missed measured ones by 0.5 eV on average, and was about as often too wide as too narrow."], "caution": "Some of these results are doubtful; see the notes after them.", "structure": {"cell": {"a": 9.561, "c": 12.683}, "sites": [["Sr", "9d", 0.3546, 0, 0], ["Sr", "9e", 0.6679, 0, 0.5], ["Mn", "3a", 0, 0, 0], ["Mn", "6c", 0, 0, 0.2057], ["Mn", "6c", 0, 0, 0.4037], ["O", "9e", 0.1523, 0, 0.5], ["O", "18f", 0.0116, 0.1635, 0.1246], ["O", "18f", 0.0095, 0.8484, 0.6868]], "relaxed_in": "r²SCAN+U (U = 1.7 eV on Mn)", "starting_structure": "a guess, made by putting other elements into another crystal's structure, and relaxing or resizing it with learned potentials"}, "values": {"magnetic_order": "antiferromagnetic", "kind_of_order_is_decided_in_this_method": true, "net_moment_μB_per_formula_unit": 0.0, "site_moments_μB": {"Mn1": [4.14, -4.14], "Mn2": [2.47, -2.47], "Mn3": [2.52, -2.52]}, "list_of_orders": [{"order": "the ground state's order (spins opposed in all of the Mn3–Mn3 pairs at 2.47 Å, all of the Mn2–Mn3 pairs at 2.53 Å and all at 5.56 Å)", "energy_meV_per_magnetic_atom": -76}, {"order": "spins opposed in all of the Mn3–Mn3 pairs at 2.47 Å, all of the Mn2–Mn3 pairs at 2.53 Å and 1/3 at 5.56 Å", "energy_meV_per_magnetic_atom": -75}, {"order": "spins opposed in all of the Mn3–Mn3 pairs at 2.47 Å, half of the Mn2–Mn3 pairs at 2.53 Å and half at 5.56 Å", "energy_meV_per_magnetic_atom": -70}, {"order": "parallel spins", "energy_meV_per_magnetic_atom": 0}]}, "ground_state": {"method": "r²SCAN+U", "program": "dft", "energy_above_hull_meV_per_atom": 17}, "notes_on_the_results": {"notes": ["By their coarse meshes of k-points, the list's energies can be several meV off.", "Spins are opposed in all of the Mn3–Mn3 pairs at 2.44 Å and in all of the Mn2–Mn3 pairs at 2.51 Å.", "This is the lowest state found from 22 collinear starts. The list's distances and energies, per Mn, are from rougher runs with fewer k-points, on the structure relaxed from parallel spins. With the two compared states relaxed and with the full k-points, this state lies 80 meV per Mn below parallel spins. The list leaves out further states, from −64 up."]}}